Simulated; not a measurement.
{"formula": "MnZr2TiS6", "space_group": "R3", "property": "magnetic ground state among collinear orders", "method": {"name": "r²SCAN", "program": "dft", "known_error": "On metals of V to Ni other than oxides and halides in our tests, it told rightly whether a magnet has a net moment or is an antiferromagnet in 82 of 96, made strong magnets' net moments 14% too large on average, and gave moments to 13 of 22 that have no magnetic order. Its competing phases and elements may have used any of our builds. Put on one zero, their energies agreed within 0.13 meV per atom in nine of ten, but about one magnetic run in fifty ended in another state."}, "notes": ["The moments are spins alone, and a site's is that within a sphere whose radius is about 0.4 of its atom's shortest bond.", "A label such as Zr1 counts that element's sites, in the structure's order.", "In our tests r²SCAN made most magnetic metals' net moments too large, a few by over half. A weak moment can be several times too large, and even a large one may not be real.", "Without a U, r²SCAN can turn an insulating sulfide or selenide with moments into a metal, as r²SCAN did GaV₄S₈ in our tests, though most such metals had no gap in HSE06 either."], "caution": "Some of these results are doubtful; see the notes after them.", "values": {"magnetic_order": "ferrimagnetic", "kind_of_order_is_decided_in_this_method": false, "net_moment_μB_per_formula_unit": 3.0, "magnetisation_T": 0.17, "site_moments_μB": {"Mn": 4.17, "Zr1": -0.11, "Zr2": -0.16, "Ti": -0.85, "S2": 0.03}, "spin_polarisation_at_fermi_level_percent": -96, "whole_band_gap_of_the_insulating_spin_eV": 1.1, "list_of_orders": [{"order": "spins opposed in 2/3 of the Mn–Mn pairs at 6.32 Å, all at 6.89 Å and half at 6.92 Å", "energy_meV_per_magnetic_atom": -56}, {"order": "spins opposed in none of the Mn–Mn pairs at 6.32 Å, all at 6.89 Å and all at 6.92 Å", "energy_meV_per_magnetic_atom": -43}, {"order": "spins opposed in 2/3 of the Mn–Mn pairs at 6.32 Å, none at 6.89 Å and half at 6.92 Å", "energy_meV_per_magnetic_atom": -41}, {"order": "spins opposed in 2/3 of the Mn–Mn pairs at 6.32 Å, none at 6.89 Å and all at 6.92 Å", "energy_meV_per_magnetic_atom": -41}, {"order": "parallel spins (0.4 μB on Ti)", "energy_meV_per_magnetic_atom": 0}]}, "structure": {"cell": {"a": 6.316, "c": 17.599}, "sites": [["Mn", "3a", 0, 0, 0], ["Zr", "3a", 0, 0, 0.1832], ["Zr", "3a", 0, 0, 0.6861], ["Ti", "3a", 0, 0, 0.5071], ["S", "9b", 0.015, 0.3498, 0.2606], ["S", "9b", 0.0108, 0.682, 0.0946]], "relaxed_in": "r²SCAN", "starting_structure": "a calculated one from the Alexandria database"}, "ground_state": {"method": "r²SCAN", "program": "dft", "energy_above_hull_meV_per_atom": 77}, "notes_on_the_results": {"notes": ["By their coarse meshes of k-points, the list's energies can be several meV off.", "The polarisation is averaged over about 0.1 eV, and is negative since it favours the minority spin.", "The magnetic order is undecided, since the states that were compared may fill their orbitals differently. The values are for the one that ends lowest. Spins are opposed in all of the Mn–Ti pairs at 4.60 Å and in all at 4.76 Å.", "This is the lowest state found from 15 collinear starts. The list's distances and energies, per Mn or Ti atom, are from rougher runs with fewer k-points, on one structure close to the final one. With the two compared states relaxed and with the full k-points, the best other state whose large spins aren't parallel (spins opposed in none of the pairs at 6.32 Å, half at 6.89 Å and half at 6.92 Å) lies 16.8 meV per Mn or Ti atom higher. The list leaves out further states, from −36 up.", "Parallel spins gain 7.6 meV per Mn or Ti atom on leaving the crystal's symmetry, under which the electrons share a degenerate level's orbitals equally. That comes from filling some of those orbitals rather than others, together with the distortion, and mostly from the filling if the atoms hardly move.", "A distortion to a lower symmetry strains the crystal by up to 0.3% and shifts atoms by up to 0.05 Å, which is averaged out in the structure that is given. Before that averaging, Ti has 6 S at 2.49 to 2.55 Å.", "The list has an opposed order 56 meV per Mn or Ti atom below parallel spins, and no final run has, so they probably reached different fillings of the orbitals. So the order is in doubt, and the final runs' difference needn't be a coupling of the spins.", "It is a half-metal, with its gap in the majority spin."]}}